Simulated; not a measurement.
{"formula": "RbEuCl3", "space_group": "R3c", "property": "effective masses", "method": {"name": "r²SCAN+rVV10 without spin–orbit coupling or phonons, as the bare bands' conductivity masses, averaged over each edge's carriers at 300 K", "program": "The DFT code and BoltzTraP2 26.3.1"}, "notes": ["A carrier's mass is the harmonic mean over directions.", "The distance to the next band is the least at one k-point, among the states within 0.1 eV of the edge.", "A density-of-states mass is that of one band with both spins which would hold as many carriers.", "Spin–orbit coupling on its heavy atoms can change the masses markedly.", "The moments are held in their order, which a real crystal may have lost at 300 K. Another order, even of nearly the same energy, can halve or double a heavy mass.", "r²SCAN+rVV10 puts europium's filled 4f states too high, so the holes here may be theirs where a real crystal's aren't.", "The remaining notes are on the crystal's structure and ground state.", "r²SCAN can make the volume of a compound of divalent Eu 5% too small.", "r²SCAN puts europium's filled 4f states too high, so the real gap may be much wider than r²SCAN's.", "r²SCAN+rVV10 can choose the wrong magnetic order, or give one to a crystal that really has none."], "caution": "Some of these results are doubtful; see the notes after them.", "values": {"electron_mass_mₑ": 0.46, "electron_masses_by_direction_mₑ": {"in the ab plane": 0.45, "along c": 0.49}, "electron_density_of_states_mass_mₑ": 0.29, "effective_density_of_conduction_states_at_300_K_per_cm3": 3.8e+18, "conduction_bottom_at": "Γ", "distance_to_the_next_conduction_band_of_its_spin_eV": 0.65, "distance_to_the_conduction_bottom_of_the_other_spin_eV": 0.16, "hole_mass_mₑ": 32, "hole_masses_by_direction_mₑ": {"in the ab plane": 33, "along c": 31}, "hole_density_of_states_mass_mₑ": 18, "effective_density_of_valence_states_at_300_K_per_cm3": 1.9e+21, "valence_top_at": "Γ", "distance_to_the_next_valence_band_of_its_spin_eV": 0.0, "distance_to_the_valence_top_of_the_other_spin_eV": "over 3"}, "structure": {"cell": {"a": 7.804, "c": 18.766}, "sites": [["Rb", "6a", 0, 0, 0], ["Eu", "6a", 0, 0, 0.2323], ["Cl", "18b", 0.0855, 0.3473, 0.3072]], "relaxed_in": "r²SCAN+rVV10", "starting_structure": "a calculated one from the Open Quantum Materials Database"}, "ground_state": {"method": "r²SCAN+rVV10", "program": "dft", "energy_above_hull_meV_per_atom": 53, "magnetic_order": "ferromagnetic"}, "notes_on_the_results": {"notes": ["Holes, whose edge lies at Γ: 33.0 mₑ in the ab plane and 30.6 along c, with a harmonic mean of 32.2. Their density-of-states mass, that of one band with both spins which would hold as many carriers as all their valleys do, is 17.7 mₑ. At the edge's own wavevector, the next band of its spin lies 0.01 eV lower. Among the states within 0.1 eV of the edge, that vertical distance falls to zero. The other spin's edge lies about 4.71 eV lower.", "The gap of these bands, 1.01 eV, is well under HSE06's, 3.06, so their edges may be other states than the real ones, or have other shapes.", "The remaining notes are on the crystal's structure and ground state.", "Another structure of this formula, one built by analogy with a form of RbSrCl₃, in space group Pnma, lies 15 meV per atom below the crystal."], "on_the_method": {"known_error": "We have no test on magnets or on bands as narrow as its holes', whose masses depend strongly on the functional, and whose real carriers often hop as small polarons."}}, "run_times": {"this_property": ["r²SCAN+rVV10 single point with band energies, 5 runs (10 atoms, 128 k-points, spin-polarised): from 29 s (bands at 69 k-points) to 2.0 min (bands at 320 k-points) on 16 vCPUs (AMD EPYC), summing to 4.9 min.", "BoltzTraP2, band interpolation and Boltzmann transport (10 atoms, 16 bands, 114 irreducible k-points): 8 s on 4 vCPUs (AMD EPYC).", "Together these used 78 vCPU-minutes."]}}